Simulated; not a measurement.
{"formula": "BaPt2Zn3", "space_group": "C2/m", "property": "plasma frequency and Fermi velocity", "method": {"name": "r²SCAN", "program": "The DFT code and BoltzTraP2 26.3.1", "known_error": "In our tests on 28 metals, its plasma frequencies missed the measured ones by 13% in the median and were mostly too high, most of all in the magnets Fe and FeSn, at 1.7 and 2.6 times the measured."}, "notes": ["BoltzTraP2 interpolated the bands from 1796 irreducible k-points. The sums over the Fermi surface are at 300 K, without spin–orbit coupling. The plasma frequency is Drude's, unscreened. All electrons are taken to have one mean free path λ, which isn't calculated. Correlations that make electrons heavier are left out."], "caution": "The crystal's structure or ground state is in some doubt; see the notes after the results.", "structure": {"cell": {"a": 15.305, "b": 4.36, "c": 8.05, "beta": 113.8}, "sites": [["Ba", "4i", 0.1561, 0, 0.0884], ["Pt", "4i", 0.1664, 0, 0.6239], ["Pt", "4i", 0.4824, 0, 0.8238], ["Zn", "4i", 0.0085, 0, 0.3408], ["Zn", "4i", 0.3162, 0, 0.5505], ["Zn", "4i", 0.4032, 0, 0.3272]], "relaxed_in": "r²SCAN", "starting_structure": "a calculated one from the Alexandria database"}, "values": {"plasma_frequency_eV": 3.57, "rms_fermi_velocity_1e5_m_per_s": 5.3, "resistivity_times_mean_free_path_1e-16_ohm_m2": 22.0, "lowest_plasma_frequency_eV": 2.15, "highest_plasma_frequency_eV": 4.6, "resistivity_times_mean_free_path_along_best_axis_1e-16_ohm_m2": 13.7, "resistivity_times_mean_free_path_along_worst_axis_1e-16_ohm_m2": 51.3}, "ground_state": {"method": "r²SCAN", "program": "dft", "energy_above_hull_meV_per_atom": 37, "magnetic_order": "none"}, "notes_on_the_results": {"notes": ["The plasma frequency is 4.60 eV along b, 3.53 at 16° from a and 2.15 at 16° from the normal to the ab plane, with a root mean square of 3.57. On their own k-mesh, these sums have 0.36 states per eV and atom at the Fermi level.", "The resistivity times λ is 13.7 × 10⁻¹⁶ Ω m² along b, 22.8 at 17° from a and 51.3 at 17° from the normal to the ab plane, with a harmonic mean of 22.0.", "The remaining notes are on the crystal's structure and ground state.", "The crystal lies 37 meV per atom above another structure of this formula, one from our own calculations in space group Pnma."]}, "run_times": {"this_property": ["r²SCAN single point with band energies, 8 runs (12 atoms, 200 k-points): from 13 s (bands at 239 k-points) to 83 s (bands at 898 k-points) on 16 vCPUs, summing to 5.3 min.", "BoltzTraP2, band interpolation and Boltzmann transport, 4 runs (12 atoms, 7 bands): from 3 s (95 irreducible k-points) to 14 s (1,796 irreducible k-points) on 4 vCPUs (AMD EPYC), summing to 25 s.", "Together these used 86 vCPU-minutes."]}}